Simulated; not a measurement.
{"formula": "Zr2Co", "space_group": "Cmcm", "property": "orbital make-up of the electronic states", "method": {"name": "r²SCAN, with Löwdin's projections of the states", "program": "our DFT code", "known_error": "In our tests on 61 crystals, our DFT code and VASP agreed within 0.05 eV on a centre and 1 point on a share nine times in ten, but another choice of orbitals often changes a share by 10 to 60% of itself, and typically moves a centre by 0.1 eV, or by 0.3 for an early metal's d and 0.7 for a metal's p."}, "notes": ["Our DFT code projects the states on free atoms' orbitals, made orthogonal by Löwdin's method, and our own script averages over energy, so counts and shares are approximate.", "A shell's centre is the mean energy of the middle 80% of its filled states, over all its element's atoms, and its marks are the means around their 10% and 90% points. Its count includes its share of the bonds, so a formally empty shell has one too.", "Energies are from the Fermi level, and states are counted down to −12 eV, or −17 for Zr 4d. A shell may have gaps between its marks, so its centre is a mean and needn't be a level. Weight in a distant band can pull a mark far out, and the centre too.", "Densities of states are of both spins, and are converged to about 5%, except beside narrow peaks and in dips. Those at the Fermi level are averaged over about 0.1 eV, so beside a steep edge they take in its tail.", "The rest of the states lies in shells that aren't named, such as most elements' outer s, or in no orbital, as between the atoms. Most metals' empty p shells aren't projected on, so their neighbours' counts and shares take in part of that weight.", "The remaining notes are on the crystal's structure and ground state.", "r²SCAN puts the magnetic metals Cr, Fe and Co too low in energy beside many of their compounds, so one that has been made can seem unstable, most of all where that element is among its competing phases."], "caution": "The crystal's structure or ground state is in some doubt; see the notes after the results.", "values": {"filled_shells": {"Zr 4d": {"electrons_per_atom": 3.1, "centre_eV": -1.85, "lower_mark_eV": -3.4, "upper_mark_eV": -0.3}, "Co 3d": {"electrons_per_atom": 7.9, "centre_eV": -1.99, "lower_mark_eV": -2.9, "upper_mark_eV": -1.0}}, "states_at_the_fermi_level_per_eV_per_atom": 0.83, "mean_states_per_eV_per_atom_in_ranges_from_the_fermi_level": {"−1.5 to 0 eV": 1.05, "−0.3 to 0 eV": 0.95, "0 to 0.3 eV": 0.84, "0 to 1.5 eV": 1.01}, "shares_at_the_fermi_level_percent": {"Zr 4d": 61, "Co 3d": 22, "the rest": 18}, "states_at_the_fermi_level_per_eV_per_atom_of_its_element": {"Zr 4d": 0.76, "Co 3d": 0.55}}, "structure": {"cell": {"a": 3.331, "b": 10.927, "c": 6.217}, "sites": [["Zr", "4a", 0, 0, 0], ["Zr", "4c", 0, 0.2875, 0.25], ["Co", "4c", 0, 0.6149, 0.25]], "relaxed_in": "r²SCAN", "starting_structure": "a calculated one from the Alexandria database"}, "ground_state": {"method": "r²SCAN", "program": "our DFT code", "energy_above_hull_meV_per_atom": 66, "magnetic_order": "none"}, "notes_on_the_results": {"notes": ["Within 1.5 eV of the Fermi level the density of states, per eV and atom and averaged over about 0.1 eV, is highest (1.77) at +1.35 eV. Within 1.5 eV of the Fermi level it is lowest (0.62) at +0.70 eV.", "The remaining notes are on the crystal's structure and ground state.", "Another structure of this formula, a measured one (COD 1524514) in space group I4/mcm, lies 14 meV per atom below the crystal."]}, "run_times": {"this_property": ["Our DFT code, r²SCAN single point with density of states (6 atoms, 726 k-points, 4,851-point k-mesh for the density of states): 52 s on 16 vCPUs (Intel Xeon)."]}}